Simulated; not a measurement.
{"formula": "Ce7Ni3", "space_group": "P6_3mc", "property": "a calculation that gave no result", "of": "the thermal expansion, the Grüneisen parameter, and the volume and bulk modulus when warm", "method": {"name": "quasi-harmonic phonons, starting from the crystal as relaxed in r²SCAN", "program": "the learned potential PET-OMat; the DFT code", "settings": {"functional": "r2SCAN", "axes": false}, "in_general": "Phonons at a few wavevectors are calculated with the crystal pulled and pushed, after relaxing it in the chosen functional. Grüneisen's relation gives the expansion, at the volume of 0 K. Further anharmonicity and magnetic disorder are left out. For 50 simple crystals at 300 K, PBEsol and r²SCAN were typically 5–10% off measurement, and one time in ten a quarter off (Adachi, 2009; Corruccini and Gniewek, 1961; others). The DFT code gives the forces and stresses. Our own scripts take the compliance and the phonons by finite differences, and sum over the modes. Learned potentials, on structures that they relaxed, usually guide the choice of wavevectors and swelling."}, "notes": ["Its times may leave out other runs that it had begun."], "structure": {"cell": {"a": 9.637, "c": 6.132}, "sites": [["Ce", "2b", "1/3", "2/3", 0], ["Ce", "6c", 0.1268, 0.8732, 0.2071], ["Ce", "6c", 0.4585, 0.5415, 0.4916], ["Ni", "6c", 0.1863, 0.8137, 0.7433]], "relaxed_in": "r²SCAN", "starting_structure": "a measured one from the Crystallography Open Database"}, "notes_on_the_results": {"notes": ["The electrons did not reach self-consistency."]}, "run_times": {"this_calculation": ["The learned potential PET-OMat, relaxation, and quasi-harmonic phonons in supercells (20-atom unit cell): 52 s on 4 vCPUs (Intel Xeon).", "r²SCAN single point, 20 runs (20 atoms, 96 k-points, spin-polarised): from 12 min to 27 min (both of those: 533 eV cutoff) on 16 vCPUs, summing to 6.6 h.", "r²SCAN single point, with its SCF unconverged, 3 runs (spin-polarised): from 21 min (20 atoms, 96 k-points, 533 eV cutoff) to 98 min (40 atoms, 48 k-points, 534 eV cutoff) on 16 vCPUs, summing to 3.6 h.", "r²SCAN single point, with its SCF unconverged (40 atoms, 48 k-points, spin-polarised, 534 eV cutoff): 5.9 h on 32 vCPUs (Intel Xeon).", "Together these used 350 vCPU-hours."]}}